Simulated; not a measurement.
{"formula": "CsCuS", "space_group": "Pnma", "property": "effective masses", "method": {"name": "r²SCAN+rVV10 without spin–orbit coupling or phonons, as the bare bands' conductivity masses, averaged over each edge's carriers at 300 K", "program": "The DFT code and BoltzTraP2 26.3.1", "known_error": "In our tests against HSE06 with spin–orbit coupling, r²SCAN's mean masses were 8% off for the electrons of 12 semiconductors and 13% off for the holes of nine, which were mostly too light."}, "notes": ["A carrier's mass is the harmonic mean over directions.", "The distance to the next band is the least at one k-point, among the states within 0.1 eV of the edge.", "The remaining notes are on the crystal's structure and ground state.", "r²SCAN+rVV10 puts Cu's and Ag's filled d levels too high, so such a compound's gap is typically 0.6 to 1.1 eV too narrow, and can close."], "caution": "The crystal's structure or ground state is in some doubt; see the notes after the results.", "structure": {"cell": {"a": 10.029, "b": 5.019, "c": 7.788}, "sites": [["Cs", "4c", 0.1736, 0.25, 0.3696], ["Cu", "4a", 0, 0, 0], ["S", "4c", 0.567, 0.25, 0.7057]], "relaxed_in": "r²SCAN+rVV10", "starting_structure": "a calculated one, made by putting other elements into a structure from the Materials Project or the Crystallography Open Database and relaxing it with the learned potential PET-OMat"}, "values": {"electron_mass_mₑ": 0.37, "electron_masses_by_direction_mₑ": {"along b": 0.17, "along a": 0.77, "along c": 0.88}, "electron_density_of_states_mass_mₑ": 0.48, "effective_density_of_conduction_states_at_300_K_per_cm3": 8.3e+18, "conduction_bottom_at": "Γ", "distance_to_the_next_conduction_band_eV": 0.42, "hole_mass_mₑ": 0.69, "hole_masses_by_direction_mₑ": {"along b": 0.24, "along a": 7.7, "along c": 10}, "hole_density_of_states_mass_mₑ": 2.0, "effective_density_of_valence_states_at_300_K_per_cm3": 7.3e+19, "valence_top_at": "Γ", "distance_to_the_next_valence_band_eV": 0.0}, "ground_state": {"method": "r²SCAN+rVV10", "program": "dft", "energy_above_hull_meV_per_atom": 0, "magnetic_order": "none"}, "notes_on_the_results": {"notes": ["The remaining notes are on the crystal's structure and ground state.", "The crystal's relaxation moved far from the starting structure."]}, "run_times": {"this_property": ["r²SCAN+rVV10 single point with band energies, 6 runs (12 atoms, 45 k-points): from 8 s (bands at 245 k-points) to 21 s (bands at 91 k-points) on 16 vCPUs, summing to 79 s.", "BoltzTraP2, band interpolation and Boltzmann transport (12 atoms, 5 bands, 599 irreducible k-points): 20 s on 4 vCPUs (Intel Xeon).", "Together these used 22 vCPU-minutes."]}}